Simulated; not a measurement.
{"formula": "Ga2Al5", "space_group": "C2/c", "property": "plasma frequency and Fermi velocity", "method": {"name": "r²SCAN", "program": "The DFT code and BoltzTraP2 26.3.1", "known_error": "In our tests on 28 metals, its plasma frequencies missed the measured ones by 13% in the median and were mostly too high, most of all in the magnets Fe and FeSn, at 1.7 and 2.6 times the measured."}, "notes": ["The sums over the Fermi surface are at 300 K, without spin–orbit coupling. The plasma frequency is Drude's, unscreened. All electrons are taken to have one mean free path λ, which isn't calculated. Correlations that make electrons heavier are left out."], "caution": "Some of these results are doubtful; see the notes after them.", "values": {"plasma_frequency_eV": 9.86, "rms_fermi_velocity_1e5_m_per_s": 12.9, "resistivity_times_mean_free_path_1e-16_ohm_m2": 6.98, "lowest_plasma_frequency_eV": 9.48, "highest_plasma_frequency_eV": 10.2, "resistivity_times_mean_free_path_along_best_axis_1e-16_ohm_m2": 6.59, "resistivity_times_mean_free_path_along_worst_axis_1e-16_ohm_m2": 7.38}, "structure": {"cell": {"a": 14.971, "b": 4.914, "c": 6.303, "beta": 90.18}, "sites": [["Ga", "8f", 0.0726, 0.1289, 0.1103], ["Al", "4e", 0, 0.6287, 0.25], ["Al", "8f", 0.1449, 0.3817, 0.4642], ["Al", "8f", 0.2129, 0.1183, 0.8221]], "relaxed_in": "r²SCAN", "starting_structure": "a calculated one from the Alexandria database"}, "ground_state": {"method": "r²SCAN", "program": "dft", "energy_above_hull_meV_per_atom": 89, "magnetic_order": "none"}, "notes_on_the_results": {"notes": ["The plasma frequency is 10.20 eV along b, 9.90 at 9° from the normal to the bc plane and 9.48 at 9° from c, with a root mean square of 9.86. On their own k-mesh, these sums have 0.37 states per eV and atom at the Fermi level.", "The resistivity times λ is 6.59 × 10⁻¹⁶ Ω m² along b, 7.01 along [101] and 7.38 at 23° from c, with a harmonic mean of 6.98.", "These figures aren't quite converged: between the two densest k-meshes that were used, the lowest, the middle and the highest plasma frequency differ by 0.34, 0.39 and 0.38 eV, and their root mean square by 4%.", "A check of the slopes at some points suggests that the interpolation makes the plasma frequency about 3% too low."]}, "run_times": {"this_property": ["r²SCAN single point with band energies, 20 runs (14 atoms, 192 k-points): from 9 s (bands at 94 k-points) to 48 s (bands at 1,797 k-points) on 16 vCPUs (AMD EPYC), summing to 9.3 min.", "BoltzTraP2, band interpolation and Boltzmann transport, 4 runs (14 atoms, 9 bands): from 14 s (94 irreducible k-points) to 24 s (1,778 irreducible k-points) on 4 vCPUs (AMD EPYC), summing to 78 s.", "BoltzTraP2, band interpolation and Boltzmann transport, 2 runs (14 atoms, 9 bands): 71 s (4,978 irreducible k-points) and 23 min (14,383 irreducible k-points) on 32 vCPUs (AMD EPYC).", "Together these used 15 vCPU-hours."]}}